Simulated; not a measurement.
{"formula": "Ag2Al2TeS3", "space_group": "C2", "property": "point defect", "of": {"defect": "interstitial H"}, "method": {"name": "HSE06 supercell at one k-point, with the atoms held where r²SCAN left them after a search in PBEsol, and corrected for its size", "program": "VASP 6.6.1, with our DFT code for the band gap and the permittivities, and pydefect 0.10.1 for the correction", "known_error": "Hydrogen's levels were 0.09 eV from measured ones on average in eight semiconductors."}, "notes": ["Charges from +1 to −1 were calculated, in a supercell of 48 atoms whose images lie 10.7 Å apart. There, at one mean-value k-point, away from Γ, VASP relaxed 14 defect structures with PBEsol, and then, with r²SCAN, the best at each charge that the defect held. A relaxation stops, often at its first step in the second functional, once it is predicted to gain under 4 meV more in the first or 8 meV in the second, and that gain is counted. One that runs out of steps may have up to 50 meV left. The size correction (after Kumagai and Oba) uses a static permittivity of 8.0 to 8.7 by axis.", "Only its likeliest places were calculated, so a lower one may have been missed. Only the nearest neighbours are listed, so longer bonds may be left out.", "The remaining notes are on the crystal's structure and ground state.", "r²SCAN puts Cu's and Ag's filled d levels too high, so such a compound's gap is typically 0.6 to 1.1 eV too narrow, and can close."], "caution": "Some of these results are doubtful; see the notes after them.", "values": {"host_band_gap_eV": 2.6, "stable_charges": [1, -1], "transition_levels": [{"charges": "+1/-1", "above_valence_band_eV": 1.65, "below_conduction_band_eV": 0.95}]}, "structure": {"cell": {"a": 12.043, "b": 5.796, "c": 6.028, "beta": 117.45}, "sites": [["Ag", "4c", 0.1412, 0, 0.8708], ["Al", "4c", 0.1313, 0.544, 0.3967], ["Te", "2a", 0, 0.3008, 0], ["S", "2b", 0, 0.7446, 0.5], ["S", "4c", 0.2496, 0.2874, 0.6989]], "relaxed_in": "r²SCAN", "starting_structure": "a calculated one from the Open Quantum Materials Database"}, "ground_state": {"method": "r²SCAN", "program": "our DFT code", "energy_above_hull_meV_per_atom": 49, "magnetic_order": "none"}, "notes_on_the_results": {"notes": ["VASP then ran HSE06 on four of the defect's structures and on the perfect cell, with the atoms held. Those are the states that were stable in r²SCAN or might become so, and the hybrid hasn't tested any other charge. The valence-band top is the perfect cell's highest level, moved by r²SCAN's step from its k-point to the true top, and the gap of 2.6 eV is HSE06's by our DFT code. These values leave out spin–orbit coupling, which narrows the ground state's gap by 0.05 eV.", "As the Fermi level rises through the gap, the defect's charge goes from +1 to −1. (+1/−1) lies 1.65 eV above the valence-band top and 0.95 eV below the conduction-band bottom. It takes more than one electron at once (negative U), and there the charge 0 lies 0.65 eV higher.", "Counting from the valence-band top, the study from r²SCAN's energies, in the same gap, has (+1/−1) at 1.58 eV.", "At a charge of +1, it has 1 S at 1.37 Å, and one Ag atom has moved 0.9 Å away from it. At a charge of −1, it has 2 Al at 1.72 to 1.85 Å.", "HSE06 often makes so wide a gap too narrow, by a few tenths of an eV or, in the widest, by over 2 eV, so levels may lie further from one edge or both than is given, and one just inside the true gap may be missed."]}, "run_times": {"this_property": ["Our DFT code, r²SCAN single point (8 atoms, 60 k-points): 9 s on 4 vCPUs (AMD EPYC).", "Our DFT code, HSE06 single point with band energies (8 atoms, 60 k-points, bands at 3 k-points): 64 s on 16 vCPUs (AMD EPYC).", "Our DFT code, r²SCAN single point with band energies (8 atoms, 5×5×5 k-mesh, bands at 4 k-points): 18 s on 4 vCPUs (AMD EPYC).", "Our DFT code, r²SCAN DFPT Γ-point phonons, permittivity and Born charges with their ground state (8 atoms, 96 k-points, further k-points of its own for the field's response): 30 s on 16 vCPUs (AMD EPYC).", "pydefect, finite-size charge corrections, 22 runs: 2 to 3 s each on 4 vCPUs (AMD EPYC), summing to 50 s.", "Its runs, timed or not, include those on the perfect crystal, and the semilocal search for the defect's structures."]}}